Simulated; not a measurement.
{"what": "The least recoil energy that knocks SiH₃ off a surface, as in sputtering and in the ion step of plasma atomic layer etching", "surface": "Si(111), with one H on each top Si atom, then modified (added H: 6 in the cell, or 5.2 per nm²)", "kick": "It's given to the group SiH₃, led by its Si, along the outward normal. All its atoms get the same velocity, whereas a real collision usually hits one. Of a recoil of the Si alone, only 90% would be the motion of the group as a whole, so its threshold could be quite different.", "series": "Other records change the material, its ending, the modifier, its coverage, the kicked atoms or the angle.", "method": "Born–Oppenheimer molecular dynamics in plane-wave PAW DFT, with r²SCAN in VASP, a cutoff of 400 eV and no dipole correction. It has a shifted 2×2 mesh, Gaussian smearing of 0.08 eV, whose free energy it follows, and the PAW files H and Si.", "search": "The kicked atoms are given one common velocity, and the rest start still, at 0 K. Velocity Verlet moves them on VASP's forces, with no thermostat and a time step that keeps each move under about 0.1 Å. As bonds stretch, the electrons are solved again from spin-polarised starts, and a lower state is taken. A trial near the threshold then goes back to about where that state became the lower. The energy that it still gains is added to the outward motion of the kicked atoms and their ligands. A trial ends once the leading atom has turned back, or has come clear, with whatever it carries, by 2.5 Å more than the covalent radii's sum and at least 4 Å, or by 0.8 Å less once it's over the whole slab and pulled by under 0.2 eV/Å. One that does neither in 1.6 ps or 700 steps, or that nears the slab's next image, counts as not leaving. One that is clear counts as leaving if it has energy to spare. That is its kinetic energy along the normal, less the binding that remains and the numerical drift of the total energy, of which a hot molecule, or one with atoms that weren't kicked, is charged only its rise's share. The binding comes from the slab and the fragment calculated apart, each neutral and as it stands. Kicks are tried until one that takes it off and one that doesn't lie within 6%. That assumes that a stronger kick never does less, which can fail where the atom runs into others or can take them with it. Where that seemed likely, a weaker kick was tried too.", "limits": "This is one site and one direction, and counts only the first flight. What leaves is taken to be neutral, and the electrons stay in their lowest state that was found. Their total spin is free to change, which a real flight may be too quick for, and would then cost more. There are no vibrations, which would spread the threshold, and no spin–orbit coupling, which would lower it for a heavy open-shell atom. It isn't the ion energy at which sputtering begins, since an ion passes on only part of its energy, and that has to be turned outwards.", "check_against_measurements": "Three thresholds in r²SCAN were checked against electron-beam damage. A threshold's largest part is the energy to free an atom, which was checked by 24 elements' cohesive energies, without zero-point or spin–orbit terms. In r²SCAN those are a mean of 0.36 eV (6%) off, and the differences between elements 0.51 eV (25%), of which 94% have the right sign. The three thresholds meet the marks that were set beforehand, but those differences miss theirs, of 20%, so a comparison between elemental solids is rough. Si's own cohesive energy is 4.67 eV, 0.2% over its sublimation enthalpy at 298 K (CODATA, 1989). Its bonds to other elements weren't checked.", "slab": "H₂₄Si₅₄, over 115 Å². The slab was cut from the bulk crystal, with 3 bilayers and an H-capped back. The lowest bilayer and its H are held. The modified layer is the lowest, in r²SCAN+rVV10 in our DFT code, of those that learned potentials proposed after 6,992 trial structures. A plasma leaves a layer that is less ordered, and often thicker. Its lattice is r²SCAN+rVV10's, from our DFT code. Its free atoms were relaxed in r²SCAN in VASP, to a largest force of 0.03 eV/Å.", "threshold_in_r²SCAN": {"eV": 3.79, "between_eV": [3.726, 3.931], "found": "where the spare energy vanishes, by interpolation", "the_Si_leaves_just_above_it_as": "SiH₃", "ratio_to_the_frozen_removal_energy": 1.3}, "the_kicked_atoms": {"about": "In r²SCAN, before the kick. Bonds are judged by distance, up to 1.25 times the covalent radii's sum, but none is counted between a compound's cations, and only one for an H on a non-metal. Bader's charges scatter by about 0.1 e between like atoms, and divide a bond between the host's own atoms unreliably.", "kicked_mass_Da": 31.1, "depth_of_the_Si_under_the_highest_atom_Å": 0.55, "bonds_to_the_rest_Å": {"Si–Si": [2.34]}, "bonds_within_the_group_Å": {"Si–H": [1.48, 1.48, 1.49]}, "Bader_charges_e": {"the_kicked_Si": 1.9, "the_whole_group": 0.04, "mean_of_the_atoms_that_hold_it": {"Si": -0.06}}, "the_slab's_gap_on_these_k_points_eV": 1.56}, "frozen_removal_energy": {"about": "The energy to take the kicked atoms far away with every atom frozen, theirs and the slab's, as single points on the r²SCAN structure. The slab and the free atoms are each neutral, and each the lowest that a few starting spins led to. The other methods start from r²SCAN's electronic states, and only rVV10 has long-range dispersion. Nothing relaxes, so it's more than a desorption energy.", "eV": {"r²SCAN": 2.92, "r²SCAN+rVV10": 3.08, "PBEsol": 3.07, "RPBE": 2.63, "HSE06": 2.95}, "the_methods": "agree that it costs energy", "spread_eV": 0.45, "spread_%_of_r²SCAN's": 15.5, "moments_in_r²SCAN_μB": {"free SiH₃": 1, "the slab that is left": 1.0}}, "trials_in_r²SCAN": [{"kick_eV": 3.726, "outcome": "SiH₃ comes clear, but would fall back", "after_fs": 129, "steps_calculated": 60, "highest_rise_of_the_group's_centre_Å": 2.62, "kinetic_energy_along_the_normal_eV": 0.05, "binding_that_remains_eV": 0.1, "spare_eV": -0.07, "gained_by_changes_of_spin_state_eV": 0.02, "drift_of_the_total_energy_%_of_the_kick": 0.5}, {"kick_eV": 3.931, "outcome": "SiH₃ leaves", "after_fs": 105, "steps_calculated": 49, "highest_rise_of_the_group's_centre_Å": 2.75, "kinetic_energy_along_the_normal_eV": 0.29, "binding_that_remains_eV": 0.11, "spare_eV": 0.17, "gained_by_changes_of_spin_state_eV": 0.02, "drift_of_the_total_energy_%_of_the_kick": 0.6}, {"kick_eV": 4.395, "outcome": "SiH₃ leaves", "after_fs": 84, "steps_calculated": 40, "highest_rise_of_the_group's_centre_Å": 2.82, "kinetic_energy_along_the_normal_eV": 0.88, "binding_that_remains_eV": 0.1, "spare_eV": 0.75, "gained_by_changes_of_spin_state_eV": 0.02, "drift_of_the_total_energy_%_of_the_kick": 0.6}], "the_slowest_flight_that_left": {"about": "In r²SCAN, after the kick of 3.931 eV. The rise, the kinetic energy and the pull are along the normal, for the centre of mass of the kicked atoms with any ligands that hung on them, less any that have broken away. Their moment is that within the PAW spheres, which hold only part of it.", "columns": ["fs", "rise_Å", "kinetic_energy_eV", "the_cell's_potential_energy_eV", "pull_back_eV_per_Å", "moment_μB"], "rows": [[10.56, 0.5, 3.25, 0.66, 2.02, 0.0], [23.3, 1.02, 2.19, 1.57, 1.93, 0.0], [38.7, 1.52, 1.31, 2.35, 1.6, 0.0], [58.5, 2.0, 0.69, 3.02, 0.92, 0.21], [87.1, 2.5, 0.37, 3.43, 0.4, 0.27]], "hardest_pull_eV_per_Å": 2.07, "at_a_rise_of_Å": 0.68, "as_SiH₃_comes_clear": {"angle_from_the_normal_deg": 2, "kinetic_energy_of_its_sideways_motion_eV": 0.0, "kinetic_energy_of_its_rotation_and_vibration_eV": 0.0, "kinetic_energy_of_the_slab_eV": 0.29, "largest_move_of_an_atom_of_the_slab_Å": 0.42}}, "tests_of_the_method": {"The frozen removal energy in r²SCAN on a Γ-centred 3×3 mesh": {"eV": 2.92, "difference_eV": 0.0, "difference_%": 0.0}, "The frozen removal energy in r²SCAN with harder or semicore PAW files at 600 eV": {"eV": 2.92, "difference_eV": -0.01, "difference_%": -0.3}}, "structure": {"about": "In Å, with atoms counted from 0.", "cell": [[11.531, 0.0, 0.0], [-5.766, 9.986, 0.0], [0.0, 0.0, 25.4]], "symbols": ["Si", "Si", "Si", "Si", "Si", "Si", "Si", "Si", "Si", "Si", "Si", "Si", "Si", "Si", "Si", "Si", "Si", "Si", "H", "H", "H", "H", "H", "H", "H", "H", "H", "Si", "Si", "Si", "Si", "Si", "Si", "Si", "Si", "Si", "Si", "Si", "Si", "Si", "Si", "Si", "Si", "Si", "Si", "Si", "Si", "Si", "Si", "Si", "Si", "Si", "Si", "Si", "Si", "Si", "Si", "Si", "Si", "Si", "Si", "Si", "Si", "H", "H", "H", "H", "H", "H", "H", "H", "H", "H", "H", "H", "H", "H", "H"], "positions": [[1.922, 7.767, 3.496], [5.766, 1.11, 3.496], [3.844, 4.438, 3.496], [5.766, 7.767, 3.496], [9.609, 1.11, 3.496], [7.687, 4.438, 3.496], [-1.922, 7.767, 3.496], [1.922, 1.11, 3.496], [0.0, 4.438, 3.496], [0.0, 6.658, 4.28], [3.844, 0.0, 4.28], [1.922, 3.329, 4.28], [3.844, 6.658, 4.28], [7.687, 0.0, 4.28], [5.766, 3.329, 4.28], [-3.844, 6.658, 4.28], [0.0, 0.0, 4.28], [-1.922, 3.329, 4.28], [1.922, 7.767, 2.0], [5.766, 1.11, 2.0], [3.844, 4.438, 2.0], [5.766, 7.767, 2.0], [9.609, 1.11, 2.0], [7.687, 4.438, 2.0], [-1.922, 7.767, 2.0], [1.922, 1.11, 2.0], [0.0, 4.438, 2.0], [3.845, 6.657, 6.63], [7.691, 0.002, 6.624], [5.766, 3.331, 6.629], [-3.846, 6.656, 6.628], [-5.766, 9.985, 6.637], [-1.924, 3.33, 6.637], [0.0, 6.654, 6.624], [3.84, 0.002, 6.623], [1.923, 3.33, 6.637], [1.921, 5.556, 7.418], [0.0, 8.877, 7.377], [3.852, 2.214, 7.415], [5.766, 5.548, 7.421], [3.836, 8.873, 7.418], [7.68, 2.214, 7.417], [-1.921, 5.557, 7.417], [-3.836, 8.872, 7.415], [-0.001, 2.219, 7.425], [5.766, 5.548, 9.771], [3.845, 8.883, 9.767], [7.693, 2.217, 9.764], [-1.916, 5.547, 9.765], [-3.847, 8.887, 9.762], [0.001, 2.219, 9.78], [1.918, 5.543, 9.766], [-3.789, 11.056, 12.894], [3.835, 2.215, 9.762], [3.829, 4.428, 10.503], [2.206, 7.602, 10.823], [5.763, 1.451, 10.833], [7.705, 4.43, 10.503], [5.766, 7.785, 10.502], [9.608, 1.11, 10.544], [0.0, 4.44, 10.544], [-2.219, 7.601, 10.832], [1.923, 1.11, 10.554], [-0.961, 8.331, 11.072], [5.766, 7.796, 11.996], [-2.791, 7.269, 12.169], [9.597, 1.108, 12.038], [-0.003, 4.45, 12.037], [0.942, 8.33, 11.03], [7.72, 4.421, 11.996], [3.817, 4.422, 11.996], [5.763, 2.116, 12.169], [5.764, -0.002, 11.078], [-4.985, 10.353, 13.421], [-0.003, 8.879, 8.873], [2.756, 7.285, 12.173], [-3.76, 12.436, 13.44], [-2.571, 10.335, 13.346]], "held_atoms": [0, 1, 2, 3, 4, 5, 6, 7, 8, 9, 10, 11, 12, 13, 14, 15, 16, 17, 18, 19, 20, 21, 22, 23, 24, 25, 26], "kicked_atoms": [52, 73, 76, 77], "direction_of_the_kick": [0, 0, 1], "moves_of_over_0.2_Å_by_the_end_of_the_trial_at_3.931_eV": {"Si 49": [0.0, 0.1, 0.24], "Si 50": [0.09, -0.05, 0.24], "Si 52": [-0.03, 0.02, 2.76], "Si 53": [-0.09, -0.05, 0.24], "Si 62": [0.0, 0.0, 0.42], "H 73": [-0.07, 0.03, 2.67], "H 76": [-0.03, 0.05, 2.67], "H 77": [-0.03, 0.01, 2.74]}}, "run_times": ["r²SCAN relaxation in VASP (78 atoms): 203 s on 32 vCPUs (AMD EPYC).", "single point in VASP (r²SCAN), 9 runs (74 to 78 atoms): 64 to 451 s each on 32 vCPUs (AMD EPYC, Intel Xeon).", "single points of a free atom or molecule in VASP, in several spin states (r²SCAN), 5 runs (4 atoms): 65 to 212 s each on 16 vCPUs (AMD EPYC, Intel Xeon).", "a leg of a r²SCAN trajectory in VASP, 3 runs (78 atoms): 2,101 to 2,932 s each on 32 vCPUs (AMD EPYC, Intel Xeon).", "single points in VASP (r²SCAN, r²SCAN+rVV10, PBEsol, RPBE), 2 runs (74 to 78 atoms): 133 to 303 s each on 32 vCPUs (AMD EPYC, Intel Xeon).", "single points of a free atom or molecule in VASP, in several spin states (r²SCAN, r²SCAN+rVV10, PBEsol, RPBE) (4 atoms): 161 s on 16 vCPUs (AMD EPYC).", "r²SCAN single point in VASP, with Bader's charges by critic2 (78 atoms): 129 s on 32 vCPUs (Intel Xeon).", "single points in VASP (r²SCAN, HSE06), 2 runs (74 to 78 atoms): 1,234 to 1,566 s each on 32 vCPUs (AMD EPYC, Intel Xeon).", "single points of a free atom or molecule in VASP, in several spin states (r²SCAN, HSE06) (4 atoms): 141 s on 16 vCPUs (Intel Xeon)."]}